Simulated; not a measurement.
{"material": "amorphous B₅₁N₃₅C₁₄ at 2.341 g/cm³", "nominal_atomic_percent": {"B": 51.0, "C": 14.0, "N": 35.0}, "how_its_cells_were_made": "Learned potentials (NEPs) cooled 6 melts of about 100 atoms (starting temperature 3900 to 4500 K) at 8.5 to 38 K/ps, at the stated density. Of several coolings of each, the amorphous one of lowest energy was annealed by the learned potential PET-MAD. The amorphous ones were 6 from NEP89. VASP, in r²SCAN+rVV10 without spin, then relaxed each glass's atoms at 0 K. Springs hindered gas molecules from forming while it was hot. The density is an input. So fast a quench leaves far more dangling bonds than a real film has, and the composition may really crystallise or unmix.", "cell": "Number 3 of 6. One cell's values scatter about the glass's.", "atoms_in_the_cell": {"B": 51, "C": 14, "N": 35}, "structure": {"method": "A learned potential's quench, last relaxed in r²SCAN+rVV10 by our DFT code.", "cubic_cell_side_angstrom": 9.503, "positions_angstrom": {"B": [[3.12, 5.28, 9.25], [6.89, 6.75, 4.37], [5.16, 1.85, 1.64], [8.74, 3.06, 2.0], [0.26, 7.98, 7.21], [3.24, 3.31, 1.31], [5.32, 8.17, 3.02], [8.6, 2.25, 4.35], [6.2, 2.14, 3.88], [7.21, 1.2, 6.45], [1.9, 8.41, 5.61], [3.91, 0.14, 6.72], [5.63, 4.35, 0.42], [6.3, 2.8, 6.15], [8.87, 2.62, 9.27], [5.2, 3.91, 5.38], [8.68, 0.65, 7.1], [8.3, 5.39, 5.91], [3.38, 5.92, 4.95], [4.06, 5.62, 2.27], [5.65, 7.72, 1.11], [9.25, 3.43, 6.96], [9.08, 9.08, 9.45], [3.76, 9.41, 4.43], [5.32, 8.3, 8.04], [6.96, 0.43, 1.81], [1.98, 9.2, 0.2], [4.2, 0.37, 9.36], [6.83, 4.29, 7.69], [2.39, 6.56, 7.13], [0.79, 6.25, 9.03], [5.79, 2.17, 8.58], [0.12, 7.24, 4.44], [9.37, 0.28, 5.6], [1.84, 2.64, 5.81], [0.88, 8.91, 2.29], [0.01, 7.33, 1.51], [5.66, 8.49, 5.52], [6.48, 5.98, 2.17], [2.33, 4.32, 4.02], [6.48, 6.66, 6.75], [1.26, 1.67, 1.06], [1.04, 4.72, 5.08], [1.53, 1.21, 3.93], [1.05, 4.11, 0.61], [3.14, 9.46, 2.15], [4.57, 5.47, 7.14], [3.79, 2.68, 3.6], [8.44, 4.97, 3.72], [1.09, 1.54, 7.97], [6.16, 6.21, 9.08]], "C": [[4.07, 4.64, 0.88], [8.97, 3.95, 0.57], [8.3, 0.6, 0.94], [9.39, 5.7, 4.84], [6.77, 5.36, 0.81], [8.98, 6.39, 0.44], [8.63, 3.5, 3.39], [8.24, 5.2, 0.55], [0.26, 7.76, 2.99], [9.18, 2.17, 7.87], [9.08, 1.72, 1.25], [7.19, 1.98, 5.07], [2.42, 2.69, 4.29], [2.46, 0.33, 6.31]], "N": [[0.89, 3.71, 6.11], [5.11, 6.75, 2.2], [6.15, 3.52, 8.81], [6.1, 1.82, 7.2], [6.04, 5.61, 7.71], [6.26, 1.55, 2.52], [0.77, 8.5, 0.75], [1.87, 1.56, 6.73], [2.38, 0.15, 4.82], [4.04, 8.98, 3.14], [6.02, 7.86, 4.3], [7.22, 6.27, 5.68], [4.65, 9.47, 5.52], [9.0, 8.89, 8.01], [4.41, 5.09, 5.75], [3.33, 9.11, 0.75], [0.35, 8.27, 5.65], [8.13, 4.38, 6.97], [1.87, 3.04, 1.08], [1.74, 0.64, 2.43], [3.97, 2.38, 2.17], [5.66, 7.5, 9.21], [5.94, 7.92, 6.82], [4.36, 9.33, 8.03], [1.7, 5.26, 0.04], [5.05, 3.04, 4.23], [2.67, 7.0, 5.75], [1.62, 0.97, 9.18], [7.31, 5.89, 3.29], [3.29, 5.39, 3.49], [3.42, 5.82, 7.91], [1.13, 6.93, 7.79], [5.12, 1.44, 0.18], [0.09, 1.18, 4.47], [6.26, 8.69, 1.89]]}}, "density": {"method": "It's an input.", "g_per_cm3": 2.34}, "pressure": {"method": "The static pressure at that density, in r²SCAN+rVV10 by our DFT code.", "known_error": "It was within 1.5 GPa of VASP's in 19 films. It depends on the quench, and isn't a prediction of a deposited film's stress.", "gpa": -1.4}, "thermal_conductivity": {"method": "Calculated by the harmonic theory of Allen and Feldman, in r²SCAN+rVV10 without spin, by our plane-wave PAW DFT code. That relaxed the cell's atoms again at its volume, to 0.003 eV/Å, and found its force constants by perturbation theory, at 500 eV and the k-point (¼, ¼, ¼). They were interpolated to 4×4×4 wavevectors, with the long-ranged forces of the Born charges. A mode's diffusivity sums its couplings to the others by the heat flux, and we gave that sum's delta function a Gaussian's standard deviation of 2.4 meV, which is four spacings of the lower half of the modes. The modes have Bose–Einstein statistics, and the structure is frozen at every temperature. Anharmonicity, the long free paths of sound waves, any electrons' heat and a film's interfaces are left out.", "known_error": "It failed its check, and can read far too low. For 17 films of silicon nitride, silicon and carbon at room temperature, it gave a median 0.7 of the measured value, and 0.4 to 1.0 for eight in ten. It told them apart no better than one constant does. Hydrogenated silicon came out at a third of the measured value, and a bulk diamond-like carbon at under a tenth. Three carbon films read 0.8 to 1.5 at room temperature, and 0.4 to 0.9 at 100 K.", "cautions": ["Some of these results are doubtful; see the notes after them."], "at_300_k_w_per_m_k": 1.69, "along_x_y_and_z_at_300_k_w_per_m_k": [1.49, 1.49, 2.09], "by_temperature_w_per_m_k": {"100 K": 0.431, "150 K": 0.771, "200 K": 1.12, "250 K": 1.43, "300 K": 1.69, "400 K": 2.09, "500 K": 2.36, "600 K": 2.54}, "notes_on_the_results": {"cautions": ["In this cell, halving or doubling the Gaussian changes the value at 100 K by 21%."]}}, "dielectric_response": {"method": "Perturbation theory in r²SCAN+rVV10 by our DFT code, on a shifted 2×2×2 mesh, with the ions' part from the harmonic modes at Γ. One soft mode can dominate that part in a cell.", "known_error": "These weren't checked against measurements, and defect levels in a quenched cell's gap can inflate them. In 16 cells the electronic constant was a median 7% above that of a method in VASP, and the static one 11%.", "electronic_dielectric_constant": 5.76, "static_dielectric_constant": 8.56, "mean_born_charges_e": {"B": 1.95, "C": -1.51, "N": -2.24}}, "run_times": ["r²SCAN+rVV10 relaxation, perturbation theory with a field and Allen–Feldman sums in our DFT code (100 atoms): 389 s on 16 vCPUs (AMD EPYC)."]}